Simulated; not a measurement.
{"formula": "Ba4AsI2Cl", "space_group": "P2/m", "property": "Bader charges", "method": {"name": "r²SCAN+rVV10, with Bader's analysis of the density", "program": "our DFT code", "known_error": "In our tests on over 100 crystals, our DFT code's and VASP's mean charges of an element differed by 0.01 e in the median, and by about 0.3 e at most, in perchlorates, where our DFT code's match a calculation with all the electrons."}, "notes": ["A Bader charge is not an oxidation state: in a salt it's usually smaller, and in an alloy it also counts how the atoms share the space.", "Our own script averages the atoms' charges, and gives any maximum of the density on a bond between two like atoms of a non-metal or metalloid to those atoms.", "Electrons between the atoms, as in an electride, count as an atom's unless the density has a maximum there.", "The values leave out spin–orbit coupling."], "values": {"mean_charges_e": {"Ba": 1.22, "As": -1.99, "I": -0.95, "Cl": -0.99}, "mean_basin_volumes_Å3": {"Ba": 31.1, "As": 46.0, "I": 50.9, "Cl": 33.5}}, "structure": {"cell": {"a": 8.009, "b": 4.716, "c": 8.543, "beta": 108.82}, "sites": [["Ba", "2m", 0.254, 0, 0.7819], ["Ba", "2n", 0.2336, 0.5, 0.2145], ["As", "1a", 0, 0, 0], ["I", "1f", 0, 0.5, 0.5], ["I", "1g", 0.5, 0, 0.5], ["Cl", "1e", 0.5, 0.5, 0]], "relaxed_in": "r²SCAN+rVV10", "starting_structure": "a calculated one from the Alexandria database"}, "ground_state": {"method": "r²SCAN+rVV10", "program": "our DFT code", "energy_above_hull_meV_per_atom": 31, "magnetic_order": "none"}, "run_times": {"this_property": ["Our DFT code, r²SCAN+rVV10 single point with Bader charges (8 atoms, 300 k-points): 25 s on 16 vCPUs (Intel Xeon)."]}}